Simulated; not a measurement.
{"formula": "Zr4In2BN", "space_group": "P-3m1", "property": "electric field gradients and quadrupole couplings", "method": {"name": "r²SCAN", "program": "dft", "known_error": "In our tests on 74 crystals, 83 quadrupole couplings of various elements lay typically 10% from the measured ones, and within 25% four times in five, though small ones can be far off."}, "notes": ["The gradients are for atoms at rest. Vzz is the tensor's principal value of largest size. A coupling is the size of eQVzz/h, for the isotope's tabulated quadrupole moment Q (Stone, IAEA, INDC(NDS)-0833, 2021). A site's number counts its element's sites in the structure's order.", "Spin–orbit coupling is left out, which can move the gradients at and beside In. In our tests it moved some heavy elements' by next to nothing, and Bi's in Bi₂Se₃ by over half.", "At Zr1, Zr2, B and N, a coarser mesh of k-points may change the gradient by up to a quarter, or by 0.04 × 10²¹ V/m² where it is small."], "structure": {"cell": {"a": 3.392, "c": 14.972}, "sites": [["Zr", "2d", "1/3", "2/3", 0.0869], ["Zr", "2d", "1/3", "2/3", 0.4205], ["In", "2d", "1/3", "2/3", 0.7442], ["B", "1a", 0, 0, 0], ["N", "1b", 0, 0, 0.5]], "relaxed_in": "r²SCAN", "starting_structure": "a calculated one from the Open Quantum Materials Database"}, "values": {"sites": {"Zr1": {"Vzz_1e21_V_per_m2": 6.02, "asymmetry": 0.0, "isotope": "91Zr", "quadrupole_coupling_size_MHz": 25.6, "highest_NQR_line_MHz": 7.68}, "Zr2": {"Vzz_1e21_V_per_m2": 3.31, "asymmetry": 0.0, "isotope": "91Zr", "quadrupole_coupling_size_MHz": 14.1, "highest_NQR_line_MHz": 4.22}, "In": {"Vzz_1e21_V_per_m2": -26.5, "asymmetry": 0.0, "Vzz_axis": "along c", "isotope": "115In", "quadrupole_coupling_size_MHz": 495, "highest_NQR_line_MHz": 82.4}, "B": {"Vzz_1e21_V_per_m2": 0.19, "asymmetry": 0.0, "isotope": "11B", "quadrupole_coupling_size_MHz": 0.183, "highest_NQR_line_MHz": 0.092}, "N": {"Vzz_1e21_V_per_m2": -0.59, "asymmetry": 0.0, "isotope": "14N", "quadrupole_coupling_size_MHz": 0.29, "highest_NQR_line_MHz": 0.218}}}, "ground_state": {"method": "r²SCAN", "program": "dft", "energy_above_hull_meV_per_atom": 70, "magnetic_order": "none"}, "notes_on_the_results": {"notes": ["By Löwdin's projections, In's p orbital along the axis of Vzz holds 1.06 electrons, and the two across it 0.63 each on average. These counts move charge from anions to cations, so they compare only between sites with like neighbours, and to about 0.03 electron. In our tests such counts followed large changes of a gradient, but not always those of about 10%."]}, "run_times": {"this_property": ["r²SCAN single point with electric field gradients, 2 runs (8 atoms): 12 s (1,805 k-points) and 15 s (3,042 k-points) on 16 vCPUs (AMD EPYC).", "r²SCAN single point (8 atoms, 900 k-points): 23 s on 4 vCPUs (Intel Xeon).", "Together these used 8.7 vCPU-minutes."]}}